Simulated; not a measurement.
{"formula": "SrNi4O8", "space_group": "R-3m", "property": "a calculation that gave no result", "of": {"calculation": "a slab", "settings": {"faces": 3, "most_electrons": 3000, "hybrid_electrons": 1200, "states": true, "thickness": 12, "hybrid": true}, "face": "(0 1 -1 2)"}, "method": {"name": "a slab, for the crystal as relaxed in r²SCAN+U (U = 2.4 eV on Ni)", "program": "dft"}, "notes": ["The remaining notes are on the crystal's structure and ground state.", "In our tests on oxides of divalent Mn or Ni, the gap in r²SCAN with a U was mostly too narrow, by up to 1.8 eV.", "r²SCAN+U can choose the wrong magnetic order, or give one to a crystal that really has none."], "caution": "The crystal's structure or ground state is in some doubt; see the notes after the results.", "structure": {"cell": {"a": 5.667, "c": 17.921}, "sites": [["Sr", "3a", 0, 0, 0], ["Ni", "3b", 0, 0, 0.5], ["Ni", "9d", 0.5, 0, 0.5], ["O", "6c", 0, 0, 0.2199], ["O", "18h", 0.1562, 0.8438, 0.1114]], "relaxed_in": "r²SCAN+U (U = 2.4 eV on Ni)", "starting_structure": "a calculated one from the Materials Project"}, "ground_state": {"method": "r²SCAN+U", "program": "dft", "energy_above_hull_meV_per_atom": 37, "magnetic_order": "antiferromagnetic"}, "notes_on_the_results": {"notes": ["The slab of (0 1 -1 2) gave no values. A run needed more time or memory than it was given.", "The remaining notes are on the crystal's structure and ground state.", "Learned potentials relaxed some other structures of this formula and put them higher, and DFT didn't calculate them, so one may still be lower."]}, "run_times": {"this_calculation": ["The learned potential PET-OMat, first guess at the structure, which DFT may not use (26 atoms): 8 s on 4 vCPUs (Intel Xeon).", "The learned potential PET-OMat, screening and relaxations of candidate slabs, 4 runs: from 60 s (at most 96 atoms, 1 face) to 4.8 min (at most 200 atoms, 6 faces) on 16 vCPUs, summing to 9.8 min.", "r²SCAN+U single point, with its SCF unconverged, 2 runs (130 atoms, 15 k-points, spin-polarised, cell with vacuum): 61 min to 2.3 h each on 32 vCPUs (AMD EPYC).", "r²SCAN+U single point, out of memory (130 atoms, 15 k-points, spin-polarised, cell with vacuum): 11 s on 32 vCPUs (AMD EPYC).", "r²SCAN+U relaxation in a fixed cell, 4 runs (spin-polarised, cell with vacuum): from 11 min (52 atoms, 28 k-points, 4 steps) to 39 min (78 atoms, 16 k-points, 5 steps) on 16 vCPUs, summing to 83 min.", "r²SCAN+U relaxation in a fixed cell (78 atoms, 28 k-points, spin-polarised, cell with vacuum, 5 steps): 31 min on 32 vCPUs (AMD EPYC).", "r²SCAN+U single point, 5 runs (spin-polarised): from 2.8 min (26 atoms, 720 k-points) to 77 min (78 atoms, 60 k-points, cell with vacuum) on 32 vCPUs, summing to 2.0 h.", "r²SCAN+U single point, 6 runs (spin-polarised): from 32 s (26 atoms, 90 k-points) to 43 min (78 atoms, 15 k-points, cell with vacuum) on 16 vCPUs, summing to 1.7 h.", "r²SCAN+U single point with band energies, 2 runs (78 atoms, bands at 18 k-points, spin-polarised, cell with vacuum): 25 min (15 k-points) and 33 min (60 k-points) on 32 vCPUs.", "r²SCAN+U single point with band energies, 2 runs (26 atoms, bands at 1 k-point, spin-polarised): 26 s (64 k-points) and 46 s (30 k-points) on 16 vCPUs.", "HSE06 single point with band energies (26 atoms, 30 k-points, bands at 6 k-points, spin-polarised): 11 min on 16 vCPUs (AMD EPYC).", "HSE06 single point, with its SCF unconverged (52 atoms, 12 k-points, spin-polarised, cell with vacuum): 15 min on 16 vCPUs (AMD EPYC).", "HSE06 single point, unfinished, 2 runs (52 atoms, spin-polarised, cell with vacuum): 5.0 h (9 k-points) and 10 h (12 k-points) on 16 vCPUs (AMD EPYC).", "Together these used 514 vCPU-hours."]}}